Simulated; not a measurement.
{"formula": "Na2AgScF6", "space_group": "R3", "property": "relaxed structure and formation energy", "method": {"name": "r²SCAN", "program": "dft", "known_error": "On oxides and halides in our tests, it missed measured formation enthalpies by 0.07 eV per atom and volumes by 1% on average. Its competing phases and elements may have used any of our builds. Put on one zero, their energies agreed within 0.13 meV per atom in nine of ten, but about one magnetic run in fifty ended in another state."}, "notes": ["A learned potential took the relaxation's first steps, and DFT finished it. No distortion of lower symmetry was looked for, except any that an order of spins or orbitals brings, so the crystal may be unstable against one.", "The hull is built from a list of measured and predicted phases of these elements, in the same method. Most of those were relaxed by a learned potential and then loosely by DFT, which in a few left the potential's cell as it was.", "In our tests the cohesive energies of 22 transition metals missed by 0.4 eV per atom on average, and a compound carries its elements' errors in proportion.", "A label such as Na1 counts that element's sites, in the structure's order.", "The formation energy is relative to bcc Na, fcc Ag, hcp Sc (ferromagnetic in r²SCAN, unlike the real metal; the moments lower that metal by about 40 meV per Sc atom) and F₂ molecules.", "r²SCAN puts Cu's and Ag's filled d levels too high, so such a compound's gap is typically 1 to 2 eV too narrow, and can close."], "structure": {"cell": {"a": 5.717, "c": 15.007}, "sites": [["Na", "3a", 0, 0, 0], ["Na", "3a", 0, 0, 0.4879], ["Ag", "3a", 0, 0, 0.2122], ["Sc", "3a", 0, 0, 0.6958], ["F", "9b", 0.0155, 0.7357, 0.608], ["F", "9b", 0.0151, 0.3728, 0.4279]], "relaxed_in": "r²SCAN", "before_relaxation": {"source": "a calculated one from the Alexandria database", "space_group": "R3", "cell": {"a": 5.815, "c": 15.362}, "sites": [["Na", "3a", 0, 0, 0], ["Na", "3a", 0, 0, 0.4883], ["Ag", "3a", 0, 0, 0.2124], ["Sc", "3a", 0, 0, 0.6966], ["F", "9b", 0.0111, 0.7339, 0.6104], ["F", "9b", 0.0189, 0.376, 0.4287]]}}, "values": {"formation_energy_eV_per_atom": -3.128, "energy_above_hull_meV_per_atom": 23, "cohesive_energy_eV_per_atom": 4.56, "band_gap_eV": 3.7, "gap_is_direct": false, "least_direct_gap_eV": 3.82, "density_g_per_cm3": 3.67, "volume_Å3_per_atom": 14.16, "magnetic_order": "none", "dimensions_of_bonding": 3, "is_polar": true, "nearest_neighbours_Å": {"Sc–F": 2.01, "Na–F": 2.22, "Ag–F": 2.36}, "neighbours": {"Na1": "6 F (3 at 2.22 and 3 at 2.36 Å) [NaF₆ octahedron, angles 73 to 105°]", "Na2": "6 F (3 at 2.27 and 3 at 2.38 Å) [NaF₆ octahedron, angles 69 to 105°]", "Ag": "6 F (3 at 2.36 and 3 at 2.59 Å) [AgF₆ octahedron, angles 79 to 105°]", "Sc": "6 F (3 at 2.01 and 3 at 2.04 Å) [ScF₆ octahedron, angles 83 to 98°]", "F1": "1 Sc at 2.04 Å, 2 Na at 2.22 and 2.38 Å and 1 Ag at 2.36 Å", "F2": "1 Sc at 2.01 Å, 2 Na at 2.27 and 2.36 Å and 1 Ag at 2.59 Å"}, "shortest_distances_of_other_pairs_Å": {"Na–Sc": 3.12, "Na–Ag": 3.18, "Ag–Sc": 4.0}, "lowest_mixture_of_other_formulas": [{"formula": "Na3ScF6", "space_group": "P2_1/c", "share_of_atoms": 0.5, "formation_energy_eV_per_atom": -3.519, "structure_is_from": "the Materials Project"}, {"formula": "NaScF4", "space_group": "P3_1", "share_of_atoms": 0.3, "formation_energy_eV_per_atom": -3.865}, {"formula": "AgF", "space_group": "P6_3/mmc", "share_of_atoms": 0.2, "formation_energy_eV_per_atom": -1.159, "structure_is_from": "our own calculations"}], "energy_above_that_mixture_meV_per_atom": 23}, "notes_on_the_results": {"notes": ["Through its 6 F, Na1 shares a face with 1 Ag, edges with 3 Sc, and corners with 6 Na (Na–F–Na 121 to 135°) and 3 Ag. Through its 6 F, Na2 shares a face with 1 Sc, edges with 3 Ag, and corners with 6 Na (Na–F–Na 121 to 135°) and 3 Sc. Through its 6 F, Ag shares a face with 1 Na, edges with 3 Na, and corners with 3 Na and 6 Sc. Through its 6 F, Sc shares a face with 1 Na, edges with 3 Na, and corners with 3 Na and 6 Ag.", "The AgF in the mixture lies 20 meV per atom below a measured form, which is in space group Fm-3m (COD 9008598).", "Another structure of this formula, one from the Materials Project in space group Fm-3m, lies 173 meV per atom above the crystal.", "No moments survive from a start with parallel spins.", "The band gap is indirect, from the zone-boundary point k = (0.5, 0, 0.5) to Γ. The least direct gap lies at Γ. Here k is in the reciprocal axes of the conventional cell."]}, "run_times": {"relaxation_and_ground_state": ["The learned potential PET-MAD, first guess at the structure, which DFT may not use (10 atoms): 14 s on 4 vCPUs (AMD EPYC).", "r²SCAN single point, 2 runs (10 atoms): 18 s (320 k-points) and 21 s (4×4×4 k-mesh, spin-polarised) on 4 vCPUs (Intel Xeon).", "r²SCAN relaxation (10 atoms, 4×4×4 k-mesh, 4 steps): 14 s on 4 vCPUs (Intel Xeon).", "r²SCAN single point with band energies, 2 runs (10 atoms, 4×4×4 k-mesh): 12 s (bands at 40 k-points) and 21 s (bands at 81 k-points) on 4 vCPUs (Intel Xeon).", "Together these used 6.7 vCPU-minutes."]}}